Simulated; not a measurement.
{"formula": "Ta2ReBe2", "space_group": "P4/mbm", "property": "plasma frequency and Fermi velocity", "method": {"name": "r²SCAN", "program": "The DFT code and BoltzTraP2 26.3.1", "known_error": "In our tests on 28 metals, its plasma frequencies missed the measured ones by 13% in the median and were mostly too high, most of all in the magnets Fe and FeSn, at 1.7 and 2.6 times the measured."}, "notes": ["BoltzTraP2 interpolated the bands from 165 irreducible k-points. The sums over the Fermi surface are at 300 K, without spin–orbit coupling. The plasma frequency is Drude's, unscreened. All electrons are taken to have one mean free path λ, which isn't calculated. Correlations that make electrons heavier are left out."], "values": {"plasma_frequency_eV": 3.9, "rms_fermi_velocity_1e5_m_per_s": 5.14, "resistivity_times_mean_free_path_1e-16_ohm_m2": 17.4, "lowest_plasma_frequency_eV": 3.12, "highest_plasma_frequency_eV": 5.12, "resistivity_times_mean_free_path_along_best_axis_1e-16_ohm_m2": 10.3, "resistivity_times_mean_free_path_along_worst_axis_1e-16_ohm_m2": 26.7}, "structure": {"cell": {"a": 6.305, "c": 3.276}, "sites": [["Ta", "4g", 0.1782, 0.6782, 0], ["Re", "2b", 0, 0, 0.5], ["Be", "4h", 0.3819, 0.8819, 0.5]], "relaxed_in": "r²SCAN", "starting_structure": "a calculated one from the Open Quantum Materials Database"}, "ground_state": {"method": "r²SCAN", "program": "dft", "energy_above_hull_meV_per_atom": 0, "magnetic_order": "none"}, "notes_on_the_results": {"notes": ["The plasma frequency is 3.12 eV in the ab plane and 5.12 along c, with a root mean square of 3.90. On their own k-mesh, these sums have 0.29 states per eV and atom at the Fermi level.", "The resistivity times λ is 26.7 × 10⁻¹⁶ Ω m² in the ab plane and 10.3 along c, with a harmonic mean of 17.4."]}, "run_times": {"this_property": ["r²SCAN single point with band energies (10 atoms, 350 k-points, bands at 74 k-points): 21 s on 4 vCPUs (Intel Xeon).", "r²SCAN single point with band energies, 2 runs (10 atoms, 350 k-points): 8 s (bands at 165 k-points) and 16 s (bands at 320 k-points) on 16 vCPUs (Intel Xeon).", "BoltzTraP2, band interpolation and Boltzmann transport, 2 runs (10 atoms, 5 bands): 5 s (165 irreducible k-points) and 10 s (74 irreducible k-points) on 4 vCPUs (AMD EPYC).", "Together these used 8.8 vCPU-minutes."]}}